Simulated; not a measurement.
{"step": "CH3NH* → CH3N* + H*", "face": "NiAl(110)", "about": "Part of a network of reactions for the thermal atomic layer deposition of NiAl on itself. The slab was cut from the crystal at rev-vdW-DF2's lattice (a = 2.881 Å), and is 6.2 Å thick, with its lowest 50% of atoms held and Al and Ni outermost. In rev-vdW-DF2 it had the lowest surface energy of 8 endings of 5 low-index faces that aren't polar, each in its smallest cell, at chemical potentials midway between those of the film's equilibria with its two neighbouring solids. In rev-vdW-DF2's tests of this slab with Cl, CO and an adatom, a finer k-mesh than the energies' moved an energy of adsorption by up to 0.02 eV (1.2%), a wider cell (where the site was the same) by 0.01 eV (1.1%), and more held layers by 0.04 eV (2.9%), where the percentages are of those energies' mean size.", "method": "Plane-wave PAW DFT in our DFT code. rev-vdW-DF2 made the structures and vibrations, from starts that learned potentials proposed, and r²SCAN+rVV10, optB88-vdW and RPBE are single points on those structures. optB88-vdW is close kin to rev-vdW-DF2, so their agreement shows little, and RPBE has no dispersion, so it binds large fragments too weakly. A star marks what is adsorbed. Each fragment is alone in its cell on a clean face, where a film that grows is crowded and rough. Energies are electronic, with no zero-point energy unless they say so. The slab is Al32Ni32, with its lowest 32 atoms held, in a cell of 0.94 nm² by 22.5 Å, with a dipole correction. Its k-mesh is 2×2 shifted for structures and 3×3 for energies, which are extrapolated from a Gaussian smearing of 0.2 eV. Each energy had a search for lower electronic states. rev-vdW-DF2's also tested for a magnet, and the other methods have spin only where it found one. Wavenumbers are with the slab held still, so by the reduced mass the stretch of a bond to one of its atoms is too low, by up to about half where that atom is much the lighter. Reactants and products are each at their lowest found, and apart, from runs that aren't among those timed here. Atoms count as bonded within 1.22 times the sum of their covalent radii plus 0.1 Å, and hollows of different stacking aren't told apart.", "search": "The learned potential PET-MAD began 18 scans and 40 guesses with the bonds half made, and refined the lowest, which it also tried at 24 other places. Another learned potential climbed from 32 copies of the lowest tops. DFT tried 3 of the lowest paths, and a lower one may exist. Moves between sites and conformers are taken to be faster than the step. One calculator jumped between all these structures, which is the likely cause of any warning on its trajectory's energy.", "known_errors": ["Against 15 barriers of small molecules on Ru, Rh, Ir and NiAl, derived from measurements (three are those of functionals that match molecular beams, one of them RPBE), the mean absolute error was 0.41 eV (46% of the mean size) in rev-vdW-DF2, 0.50 (55%) in r²SCAN+rVV10, 0.35 (39%) in optB88-vdW and 0.16 (18%) in RPBE. On average rev-vdW-DF2 put the 7 from the gas 0.56 eV (77%) too low, the 5 splittings on the surface 0.29 eV (31%) too low and the 3 recombinations 0.28 eV (22%) too high. In rev-vdW-DF2, 29 differences between them of over 0.2 eV (0.87 on average) were 58% off, and 86% had the right sign. So rev-vdW-DF2 missed our pass mark (0.2 eV and 25%, with differences under 50% off and 85% right in sign). RPBE met it. Trends between faces are barely tested. No measured case had a halogen, a precursor or a large ligand, or was on Mo or a silicide.", "A random 162 steps were searched again on PET-MAD alone, about three times as hard and from another seed. In rev-vdW-DF2 its top was over 0.1 eV lower (about 14% of a typical barrier) in 24, and that much higher in 11. Only 10 of the lower ones were converged saddles that lead to the products, and those were at most 0.5 eV lower.", "As a test of the program alone, VASP made r²SCAN+rVV10 single points on the same structures for 1099 steps of smaller fragments without spin. Its barriers differed from our DFT code's by a mean 0.004 eV (0.6% of their mean size), and by at most 0.03."], "outcome": "The top is a saddle that was converged on DFT's forces, with a negative curvature along its mode. DFT relaxations from its two sides gave the structures before and after it. Those could stop at 0.05 eV/Å, so either may be a shelf and no true minimum.", "top_above_the_reactants_eV": {"rev-vdW-DF2": 0.81, "r²SCAN+rVV10": 0.81, "optB88-vdW": 0.84, "RPBE": 0.9, "range": "0.09 eV, 11% of their mean size (0.03 eV without RPBE)"}, "reaction_energy_eV": {"rev-vdW-DF2": -0.26, "r²SCAN+rVV10": -0.35, "optB88-vdW": -0.26, "RPBE": -0.13, "range": "0.22 eV, 88% of their mean size (0.09 eV without RPBE)", "signs": "agree"}, "rates": {"about": "By transition-state theory, at kT/h over the highest in free energy of the top and the two sides, with no tunnelling, diffusion or count of equivalent paths. Where two fragments meet, a constant is per site, and is to be multiplied by both coverages. The adsorbate's atoms vibrate harmonically on a rigid slab, with imaginary modes and those under 50 cm⁻¹ raised to that, which understates the entropy of what is loosely bound.", "°C": [200, 300, 400], "forward": {"rev-vdW-DF2_zero_point_change_to_the_top_eV": -0.21, "rev-vdW-DF2_prefactor_over_the_top_at_300_°C_per_s": "1.1e+13", "log10_rate_constant_per_s": {"rev-vdW-DF2": [6.6, 7.8, 8.7], "r²SCAN+rVV10": [6.6, 7.8, 8.7], "optB88-vdW": [6.3, 7.5, 8.4], "RPBE": [5.7, 7.0, 8.0], "range": [0.9, 0.8, 0.7], "range_without_RPBE": [0.3, 0.3, 0.3]}}, "backward": {"rev-vdW-DF2_zero_point_change_to_the_top_eV": -0.06, "rev-vdW-DF2_prefactor_over_the_top_at_300_°C_per_s": "1.5e+13", "log10_rate_constant_per_s": {"rev-vdW-DF2": [2.3, 4.3, 5.6], "r²SCAN+rVV10": [1.4, 3.5, 5.0], "optB88-vdW": [2.0, 4.0, 5.4], "RPBE": [2.7, 4.6, 5.9], "range": [1.3, 1.1, 0.9], "range_without_RPBE": [0.9, 0.8, 0.6]}}}, "in_rev-vdW-DF2": {"apart": {"CH3NH*": "N to 1 Al and 1 Ni", "CH3N*": "N to 2 Al and 1 Ni", "H*": "H to 1 Al and 2 Ni"}, "along_the_path": {"before": {"eV_against_the_top_on_the_structures_mesh": -0.73, "parting_N5–H6_Å": 1.03, "bonded": "N to 2 Al"}, "top": {"eV_against_the_top_on_the_structures_mesh": 0.0, "parting_N5–H6_Å": 1.4, "bonded": "N to 2 Al and 1 Ni; H to 1 Ni"}, "after": {"eV_against_the_top_on_the_structures_mesh": -0.88, "parting_N5–H6_Å": 3.68, "bonded": "N to 2 Al and 1 Ni; H to 1 Ni"}}, "at_the_top": {"bonds_to_the_slab_Å": {"N5–Al(s)": [1.98, 1.98], "N5–Ni(s)": [2.08], "H6–Ni(s)": [1.68]}, "own_bonds_Å": {"C1–H2": 1.1, "C1–H3": 1.1, "C1–H4": 1.1, "C1–N5": 1.47}, "bader_charge_e": -1.12, "bader_charges_e": {"C1": 0.31, "H2": 0.02, "H3": 0.02, "H4": 0.02, "N5": -1.51, "H6": 0.02}, "work_function_eV": {"clean": 4.89, "with_it": 4.42}, "d_band_centre_of_the_bonded_atoms_when_clean_eV": -1.53, "largest_move_of_a_slab_atom_Å": 0.08, "wavenumbers_cm-1": "1093i 126 129 140 315 362 381 684 1014 1063 1099 1153 1385 1424 1445 2917 2979 2996", "structure_Å": "C1 0.00 0.00 2.63; H2 -1.00 -0.37 2.89; H3 0.06 1.07 2.90; H4 0.74 -0.55 3.23; N5 0.27 -0.19 1.19; H6 1.40 -0.99 0.99; Al(s) -0.23 -1.69 0.00; Al(s) 1.51 0.78 0.00; Ni(s) -1.04 0.74 -0.14; Ni(s) 2.37 -1.68 -0.20"}}, "run_times": ["a search for a fragment's poses with the learned potential PET-MAD (70 atoms): 137 s on 16 vCPUs (AMD EPYC).", "a search for a step's saddles with the learned potential PET-MAD (70 atoms): 581 s on 16 vCPUs (AMD EPYC).", "rev-vdW-DF2 search for a saddle and its ends in our DFT code, with the learned potential PET-MAD choosing the steps (70 atoms): 538 s on 16 vCPUs (AMD EPYC).", "rev-vdW-DF2 relaxation of a slab in our DFT code (64 atoms): 23 s on 16 vCPUs (AMD EPYC).", "rev-vdW-DF2 single point on a slab in our DFT code, with a search for lower electronic states, 3 runs (64 to 70 atoms): 11 to 209 s each on 16 vCPUs (AMD EPYC).", "r²SCAN+rVV10 single point on a slab in our DFT code, with a search for lower electronic states, 2 runs (64 to 70 atoms): 71 to 94 s each on 16 vCPUs (AMD EPYC).", "optB88-vdW single point on a slab in our DFT code, with a search for lower electronic states, 2 runs (64 to 70 atoms): 18 to 43 s each on 16 vCPUs (AMD EPYC).", "RPBE single point on a slab in our DFT code, with a search for lower electronic states, 2 runs (64 to 70 atoms): 17 to 23 s each on 16 vCPUs (AMD EPYC).", "searches for saddles and their ends with a learned potential, and not DFT (70 atoms): 16 s on one shared H100.", "rev-vdW-DF2 force constants of an adsorbate by finite differences in our DFT code (70 atoms): 311 s on 16 vCPUs (AMD EPYC)."]}